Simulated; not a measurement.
{"formula": "C18H14F4I2N2S2", "space_group": "P-1", "property": "refractive index and optical absorption", "method": {"name": "r²SCAN+rVV10 by independent particles, moved to HSE06's gap, without excitons, local fields, phonons or spin–orbit coupling", "program": "dft", "known_error": "In our tests on three crystals of molecules or rare-gas atoms the refractive index was 6 to 9% too high, partly because their relaxed cells are denser than the measured ones."}, "notes": ["Local fields, which are strong in a molecule or a molecular ion, would lower the index most along its bonds, and can halve the birefringence. If p, d or f levels of I form a band edge, spin–orbit coupling mixes them, which can brighten a weak or forbidden transition, though not one that parity forbids, and can shrink the spread between polarisations.", "The onsets rest on HSE06's gap, which is too narrow in such crystals, and leave out excitons, which lower a real edge and so take back much of that error, or reverse it. In our two tests, that gap lay 0.3 and 0.4 eV above the measured edge of absorption.", "Coordinates of k are in the reciprocal axes of the conventional cell.", "The remaining notes are on the crystal's structure and ground state.", "In a crystal of molecules, the gap in r²SCAN+rVV10 was typically 35 to 45% narrower than by G₀W₀ in our tests."], "values": {"refractive_index_at_long_wavelengths": 1.84, "electronic_permittivity": 3.37, "refractive_index_at_589_nm": 1.9, "refractive_index_at_589_nm_by_polarisation": {"along a": 1.59, "at 23° from b": 1.98, "at 33° from c": 2.08}, "birefringence_at_long_wavelengths": 0.425, "birefringence_at_589_nm": 0.487, "abbe_number": 19, "onset_of_direct_absorption_at_1_per_μm_eV": 4.47, "onset_above_band_gap_eV": 0.05, "onset_of_direct_absorption_at_10_per_μm_eV": 4.61, "direct_absorption_at_589_nm_per_μm": 0, "efficiency_of_an_ideal_solar_cell_0.5_μm_thick_by_direct_absorption_percent": 0.0}, "structure": {"cell": {"a": 6.742, "b": 7.607, "c": 10.502, "alpha": 80.87, "beta": 79.14, "gamma": 86.14}, "sites": [["C", "2i", 0.1032, 0.4766, 0.4597], ["C", "2i", 0.1931, 0.1653, 0.1777], ["C", "2i", 0.2345, 0.0859, 0.0549], ["C", "2i", 0.2869, 0.8802, 0.9229], ["C", "2i", 0.2927, 0.033, 0.8263], ["C", "2i", 0.3125, 0.7111, 0.885], ["C", "2i", 0.3229, 0.019, 0.6933], ["C", "2i", 0.3424, 0.6973, 0.7528], ["C", "2i", 0.3473, 0.8495, 0.6577], ["H", "2i", 0.0436, 0.1294, 0.2328], ["H", "2i", 0.198, 0.31, 0.1584], ["H", "2i", 0.3035, 0.1138, 0.2395], ["H", "2i", 0.3087, 0.594, 0.9592], ["H", "2i", 0.3244, 0.1366, 0.62], ["H", "2i", 0.3678, 0.8348, 0.555], ["H", "2i", 0.3622, 0.5669, 0.7223], ["N", "2i", 0.2545, 0.9158, 0.05], ["S", "2i", 0.255, 0.2205, 0.9029], ["I", "2i", 0.1815, 0.6695, 0.2818], ["F", "2i", 0.0981, 0.3121, 0.4283], ["F", "2i", 0.2465, 0.4712, 0.535]], "relaxed_in": "r²SCAN+rVV10", "starting_structure": "a measured one from the Crystallography Open Database"}, "ground_state": {"method": "r²SCAN+rVV10", "program": "dft", "energy_above_hull_meV_per_atom": 279, "magnetic_order": "none"}, "notes_on_the_results": {"notes": ["Every transition is moved up by 0.73 eV, which makes the least direct gap 4.46 eV, as in HSE06. The band gap in HSE06 is 4.42 eV, and without phonons nothing is absorbed between the two.", "The transition across r²SCAN+rVV10's least direct gap, at the zone-boundary point k = (0, 0.5, 0.5), is weak: its Kane energy 2|p|²/m is 0.27 eV, as a mean over polarisations. The first transition at that point whose mean Kane energy is 1 eV or more lies 0.17 eV higher.", "Some polarisation reaches 1 per μm at 4.46 eV, and at 4.68 eV all of them do, a spread of 0.23 eV. The first polarisation lies at 25° from c and the last at 5° from a, 89° apart.", "Up to 11 eV, the mean ε₂, smoothed by 0.1 eV, has peaks of 7.6 at 5.4 eV, 2.3 at 6.4 eV, 2.1 at 8.6 eV and 2.3 at 10.0 eV."]}, "run_times": {"this_property": ["HSE06 single point with band energies (42 atoms, 12 k-points, bands at 6 k-points): 19 s on 16 vCPUs (AMD EPYC).", "r²SCAN+rVV10 single point with independent-particle optics (42 atoms, 36 k-points, 201 bands, k·p interpolation between the k-points): 38 s on 16 vCPUs (AMD EPYC).", "r²SCAN+rVV10 single point with independent-particle optics (42 atoms, 36 k-points, 1 k-point for the optics, 69 empty bands): 27 s on 16 vCPUs (AMD EPYC).", "Together these used 22 vCPU-minutes."]}}